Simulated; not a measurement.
{"formula": "KCdAsBr6", "space_group": "P312", "property": "orbital make-up of the electronic states", "method": {"name": "r²SCAN+rVV10, with Löwdin's projections of the states", "program": "our DFT code", "known_error": "In our tests on 61 crystals, our DFT code and VASP agreed within 0.05 eV on a centre and 1 point on a share nine times in ten, but another choice of orbitals often changes a share by 10 to 60% of itself, and typically moves a centre by 0.1 eV, or by 0.3 for an early metal's d and 0.7 for a metal's p."}, "notes": ["Our DFT code projects the states on free atoms' orbitals, made orthogonal by Löwdin's method, and our own script averages over energy, so counts and shares are approximate.", "A shell's centre is the mean energy of the middle 80% of its filled states, over all its element's atoms, and its marks are the means around their 10% and 90% points. Its count includes its share of the bonds, so a formally empty shell has one too.", "In our tests against measurement (in arXiv:1505.05245 and arXiv:2007.11150), r²SCAN put the d states of Zn and Cd 1.6 to 3.2 eV too high.", "Energies are from the valence-band top, and states are counted down to −17 eV. A shell may have gaps between its marks, so its centre is a mean and needn't be a level. Weight in a distant band can pull a mark far out, and the centre too.", "The shares of the highest filled and the lowest empty state are means over any states that are degenerate with them. Those within 0.3 eV can differ, since a flatter band nearby can outweigh that state.", "The rest of the states lies in shells that aren't named, such as most elements' outer s, or in no orbital, as between the atoms. Most metals' empty p shells aren't projected on, so their neighbours' counts and shares take in part of that weight.", "These states are calculated without spin–orbit coupling, which would split Br 4p.", "The remaining notes are on the crystal's structure and ground state.", "The gap of a halide in r²SCAN+rVV10 is typically 25 to 35% too narrow, by our tests."], "structure": {"cell": {"a": 7, "c": 6.95}, "sites": [["K", "1a", 0, 0, 0], ["Cd", "1d", "1/3", "2/3", 0.5], ["As", "1f", "2/3", "1/3", 0.5], ["Br", "6l", 0.375, 0.0115, 0.7249]], "relaxed_in": "r²SCAN+rVV10", "starting_structure": "a calculated one from the Alexandria database"}, "values": {"filled_shells": {"K 3p": {"electrons_per_atom": 6.0, "centre_eV": -12.09, "lower_mark_eV": -12.1, "upper_mark_eV": -12.1}, "Cd 4d": {"electrons_per_atom": 10.0, "centre_eV": -7.17, "lower_mark_eV": -7.2, "upper_mark_eV": -7.1}, "As 4s": {"electrons_per_atom": 2.0, "centre_eV": -9.19, "lower_mark_eV": -13.9, "upper_mark_eV": -0.3}, "As 4p": {"electrons_per_atom": 2.4, "centre_eV": null, "lower_mark_eV": null, "upper_mark_eV": -3.1}, "Br 4p": {"electrons_per_atom": 5.5, "centre_eV": -1.5, "lower_mark_eV": -3.6, "upper_mark_eV": -0.4}}, "shares_within_0.3_eV_of_the_valence_band_top_percent": {"Br 4p": 83, "As 4s": 15, "the rest": 1}, "shares_within_0.3_eV_of_the_conduction_band_bottom_percent": {"As 4p": 55, "Br 4p": 33, "the rest": 12}, "shares_of_the_highest_filled_state_percent": {"Br 4p": 83, "As 4s": 16, "the rest": 1}, "shares_of_the_lowest_empty_state_percent": {"As 4p": 56, "Br 4p": 33, "the rest": 12}}, "ground_state": {"method": "r²SCAN+rVV10", "program": "our DFT code", "energy_above_hull_meV_per_atom": 50, "magnetic_order": "none"}, "notes_on_the_results": {"notes": ["Part of As 4p lies far down, among the s bands, which pull its lower mark down to −11.8 eV, and can pull its centre too, which comes out at −4.19 eV, so neither is given as a value.", "The highest energy at which K 3p holds most of the states is −12.06 eV, and the next band begins 2.20 eV above that."]}, "run_times": {"this_property": ["Our DFT code, r²SCAN+rVV10 single point with density of states (9 atoms, 4×4×4 k-mesh, 648-point k-mesh for the density of states): 24 s on 16 vCPUs (Intel Xeon)."]}}